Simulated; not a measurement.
{"material": "Ni₃Sn with Cu on 9 of 18 Ni sites and Zn on 2 of 6 Sn sites", "family": "alloyed compounds of solder joints and wire bonds", "design": {"compound": "Ni3Sn", "pad_additive": "Cu", "pad_percent": 50, "solder_additive": "Zn", "solder_percent": 40}, "formula": "Ni9Cu9Sn4Zn2", "started_from": "a measured structure of the plain compound (Lyubimtsev et al., Journal of Alloys and Compounds 340, 167, 2002; Crystallography Open Database 1534846)", "space_group_of_that_start": "P6_3/mmc", "method": "r²SCAN, at 0 K, with the cell and atoms relaxed and without spin–orbit coupling", "check_against_measurements": {"summary": "For plain compounds the change of volume passed its check against diffraction, where differences between two missed by 1.6 percentage points (root mean square, 106 crystals), or 2.1 for those of Fe and Co (19). So did an additive's effect on it in alloys without Fe or Co, missing by 0.8 in 10 series. The heat was compared with calorimetry on 52 crystals, and on 11 additions, whose effects it missed by 3.7 kJ for each mole of atoms, against a bar of 2.5, and the energy above rivals is unchecked.", "properties": {"change of volume": {"bar": "missed, with an error in an additive's effect of 1.01 percentage points in alloys with Fe or Co, the only ones that missed, against a bar of 1 and 1.7 for predicting no change", "least_change_taken_as_resolved": "2.2 percentage points"}, "heat of reaction": {"bar": "missed, with an error in a change of 11 kJ for each mole of atoms, against a bar of 8 and 27 for predicting no change", "least_change_taken_as_resolved": "11.1 kJ/mol of atoms"}}}, "warnings": "The compound is in the lowest of the ordered structures that were tried, which isn't always the one that is known, and it may form only when hot or under pressure. Most measured compounds of Cu, Ni, Fe and Co give out more heat than is calculated, so a positive heat needn't mean that one doesn't form. The rivals are the elements and a list of binary compounds, calculated in the same way, with no solid solutions or ternary compounds. Phonons aren't tested.", "volume_change_on_forming_from_the_solid_elements_percent": -10.44, "heat_of_formation_kJ_per_mole_of_atoms": -8.88, "energy_above_its_rivals_kJ_per_mole_of_atoms": 5.88, "rivals_lowest_mixture_by_shares_of_the_atoms": {"Ni": 0.042, "Cu": 0.375, "Ni3Sn2": 0.417, "NiZn": 0.167}, "largest_move_of_an_atom_on_relaxing_angstrom": 0.1, "largest_strain_of_the_cells_shape_percent": 1.6, "passes_the_test_of_stability": false, "test_of_stability": "On relaxing, no atom moves by over 0.6 Å and the cell's shape strains by at most 12%. The crystal also lies at most 5 kJ for each mole of atoms above its rivals, or, if the compound without additives already lies above its own rivals, at most 5 kJ more than that.", "volume_cubic_angstrom_per_atom": 12.565, "density_g_per_cm3": 9.393, "structure_before_relaxing": {"cell_angstrom": [[6.7278, 0.0, 0.0], [0.5868, 6.7021, 0.0], [0.5868, 0.5377, 6.6805]], "symbols": ["Cu", "Cu", "Cu", "Cu", "Ni", "Ni", "Sn", "Zn", "Cu", "Ni", "Cu", "Cu", "Ni", "Ni", "Zn", "Sn", "Ni", "Ni", "Cu", "Cu", "Ni", "Ni", "Sn", "Sn"], "fractional_positions": [[0.0892, 0.25, 0.4108], [0.9108, 0.75, 0.5892], [0.25587, 0.57747, 0.41667], [0.74413, 0.42253, 0.58333], [0.91667, 0.07747, 0.75587], [0.08333, 0.92253, 0.24413], [0.25, 0.91667, 0.58333], [0.75, 0.08333, 0.41667], [0.75587, 0.91667, 0.07747], [0.57747, 0.41667, 0.25587], [0.92253, 0.24413, 0.08333], [0.4108, 0.0892, 0.25], [0.58333, 0.74413, 0.42253], [0.75, 0.5892, 0.9108], [0.91667, 0.58333, 0.25], [0.41667, 0.75, 0.08333], [0.42253, 0.58333, 0.74413], [0.24413, 0.08333, 0.92253], [0.5892, 0.9108, 0.75], [0.07747, 0.75587, 0.91667], [0.25, 0.4108, 0.0892], [0.41667, 0.25587, 0.57747], [0.58333, 0.25, 0.91667], [0.08333, 0.41667, 0.75]]}, "structure_after_relaxing": {"cell_angstrom": [[6.7157, 0.073, 0.0324], [0.6585, 6.682, -0.0235], [0.6238, 0.5157, 6.7284]], "symbols": ["Cu", "Cu", "Cu", "Cu", "Ni", "Ni", "Sn", "Zn", "Cu", "Ni", "Cu", "Cu", "Ni", "Ni", "Zn", "Sn", "Ni", "Ni", "Cu", "Cu", "Ni", "Ni", "Sn", "Sn"], "fractional_positions": [[0.07636, 0.25661, 0.4049], [0.90933, 0.74905, 0.58002], [0.2587, 0.56697, 0.41679], [0.74502, 0.42865, 0.56973], [0.91032, 0.08488, 0.74791], [0.07854, 0.91276, 0.25571], [0.25036, 0.92171, 0.58527], [0.74981, 0.08078, 0.41789], [0.7575, 0.91861, 0.08532], [0.58941, 0.40966, 0.25611], [0.92068, 0.23799, 0.09477], [0.40842, 0.09826, 0.25153], [0.58795, 0.75231, 0.41353], [0.75788, 0.58299, 0.91525], [0.90994, 0.58743, 0.24588], [0.4192, 0.74099, 0.08496], [0.42272, 0.58993, 0.73925], [0.24593, 0.07597, 0.92928], [0.60007, 0.90756, 0.74543], [0.06756, 0.76086, 0.92322], [0.23805, 0.41976, 0.09118], [0.4285, 0.24812, 0.5759], [0.57564, 0.26009, 0.91361], [0.09212, 0.40807, 0.7566]]}, "additives_sites": "One ordered arrangement, the lowest that the learned potential PET-MAD found on relaxing candidates. It also gave the starting volume.", "run_times": ["search of arrangements with the learned potential PET-MAD (24 atoms): 164 s on 16 vCPUs (AMD EPYC).", "r²SCAN relaxation of the cell, 2 runs (24 atoms): 2,691 to 3,366 s each on 16 vCPUs (Intel Xeon).", "r²SCAN bands in the DFT code (24 atoms): 245 s on 16 vCPUs (AMD EPYC)."]}